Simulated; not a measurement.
{"formula": "Y2IrO6", "space_group": "P2_1/c", "property": "infrared spectrum", "method": {"name": "r²SCAN, from the harmonic vibrations at Γ and the Born charges, with those charges from Berry phases, and with the electronic permittivity in HSE06", "program": "dft", "known_error": "In our tests of r²SCAN on 200 measured infrared and Raman lines of 41 crystals, half of the frequencies were within 1.6% and nine in ten within 7%, soft ones worst, but no intensity was compared with a measurement; none of those tests was on a magnet."}, "notes": ["In our tests HSE06's electronic permittivity was 5% below the measured one in MnO, and 7 to 25% below PBEsol+U's in four oxides.", "By symmetry, the optical modes are 12Ag + 12Bg, seen in Raman spectra alone; and 14Au + 13Bu, seen in infrared spectra alone.", "Only a few kinds of bond are examined in naming a mode's motion, so it may also stretch others.", "The lines are at their harmonic, transverse frequencies. Stability away from Γ wasn't calculated. Intensities are areas, averaged over directions and for a mole of the formula as it's written. A relative one has the largest as 100, and is null where symmetry forbids the line. Brackets give the direction of the field that is absorbed. Only the main shares of the kinetic energy are given.", "The values leave out spin–orbit coupling.", "The remaining notes are on the crystal's structure and ground state.", "The magnetic orders were compared without spin–orbit coupling, which is strong on Ir, and can change which is lowest.", "r²SCAN can choose the wrong magnetic order, or give one to a crystal that really has none."], "caution": "Some of these results are doubtful; see the notes after them.", "structure": {"cell": {"a": 5.304, "b": 5.824, "c": 8.869, "beta": 121.13}, "sites": [["Y", "4e", 0.2963, 0.0884, 0.7573], ["Ir", "2a", 0, 0, 0], ["O", "4e", 0.0809, 0.0678, 0.2321], ["O", "4e", 0.2326, 0.7229, 0.0841], ["O", "4e", 0.3506, 0.1664, 0.0524]], "relaxed_in": "r²SCAN", "starting_structure": "a calculated one from the Alexandria database"}, "values": {"infrared_active_lines": 27, "strongest_line_cm-1": 581, "its_intensity_km_per_mol": 1086, "total_intensity_km_per_mol": 9070, "highest_polar_longitudinal_frequency_cm-1": 733, "lines": [{"frequency_cm-1": 77, "symmetry": "Au (∥ b)", "relative_intensity": 0, "raman_active": false, "kinetic_energy": "Ir 50%, Y 33%, O 17%", "motion": "shifts IrO₆ groups"}, {"frequency_cm-1": 93, "symmetry": "Bu (⊥ b)", "relative_intensity": 0, "raman_active": false, "kinetic_energy": "Ir 65%, Y 23%", "motion": "shifts IrO₆ groups"}, {"frequency_cm-1": 103, "symmetry": "Au (∥ b)", "relative_intensity": 0, "raman_active": false, "kinetic_energy": "Y 83%"}, {"frequency_cm-1": 105, "symmetry": "Bg", "relative_intensity": null, "raman_active": true, "kinetic_energy": "Y 58%, O 42%"}, {"frequency_cm-1": 124, "symmetry": "Ag", "relative_intensity": null, "raman_active": true, "kinetic_energy": "Y 70%, O 30%"}, {"frequency_cm-1": 137, "symmetry": "Bg", "relative_intensity": null, "raman_active": true, "kinetic_energy": "Y 74%, O 26%"}, {"frequency_cm-1": 139, "symmetry": "Au (∥ b)", "relative_intensity": 0, "raman_active": false, "kinetic_energy": "Ir 80%, O 19%", "motion": "shifts IrO₆ groups"}, {"frequency_cm-1": 146, "symmetry": "Ag", "relative_intensity": null, "raman_active": true, "kinetic_energy": "Y 85%"}, {"frequency_cm-1": 161, "symmetry": "Ag", "relative_intensity": null, "raman_active": true, "kinetic_energy": "Y 87%"}, {"frequency_cm-1": 165, "symmetry": "Bu (⊥ b)", "relative_intensity": 24, "raman_active": false, "kinetic_energy": "Y 56%, Ir 36%"}, {"frequency_cm-1": 179, "symmetry": "Bu (⊥ b)", "relative_intensity": 31, "raman_active": false, "kinetic_energy": "Y 59%, Ir 27%"}, {"frequency_cm-1": 186, "symmetry": "Au (∥ b)", "relative_intensity": 7, "raman_active": false, "kinetic_energy": "Y 58%, Ir 31%"}, {"frequency_cm-1": 189, "symmetry": "Bg", "relative_intensity": null, "raman_active": true, "kinetic_energy": "Y 81%, O 19%"}, {"frequency_cm-1": 201, "symmetry": "Bu (⊥ b)", "relative_intensity": 19, "raman_active": false, "kinetic_energy": "Y 66%, O 25%"}, {"frequency_cm-1": 207, "symmetry": "Au (∥ b)", "relative_intensity": 19, "raman_active": false, "kinetic_energy": "Y 69%, O 16%"}, {"frequency_cm-1": 224, "symmetry": "Ag", "relative_intensity": null, "raman_active": true, "kinetic_energy": "O 58%, Y 42%", "motion": "turns IrO₆ groups"}, {"frequency_cm-1": 249, "symmetry": "Bg", "relative_intensity": null, "raman_active": true, "kinetic_energy": "Y 63%, O 37%"}, {"frequency_cm-1": 274, "symmetry": "Bg", "relative_intensity": null, "raman_active": true, "kinetic_energy": "O 94%", "motion": "turns IrO₆ groups"}, {"frequency_cm-1": 279, "symmetry": "Ag", "relative_intensity": null, "raman_active": true, "kinetic_energy": "O 94%", "motion": "turns IrO₆ groups"}, {"frequency_cm-1": 283, "symmetry": "Au (∥ b)", "relative_intensity": 5, "raman_active": false, "kinetic_energy": "O 92%", "motion": "bends IrO₆ groups"}, {"frequency_cm-1": 288, "symmetry": "Au (∥ b)", "relative_intensity": 23, "raman_active": false, "kinetic_energy": "O 90%", "motion": "bends IrO₆ groups"}, {"frequency_cm-1": 297, "symmetry": "Ag", "relative_intensity": null, "raman_active": true, "kinetic_energy": "O 95%", "motion": "turns IrO₆ groups"}, {"frequency_cm-1": 312, "symmetry": "Bu (⊥ b)", "relative_intensity": 60, "raman_active": false, "kinetic_energy": "O 92%", "motion": "bends IrO₆ groups"}, {"frequency_cm-1": 323, "symmetry": "Bg", "relative_intensity": null, "raman_active": true, "kinetic_energy": "O 95%", "motion": "turns IrO₆ groups"}, {"frequency_cm-1": 327, "symmetry": "Bu (⊥ b)", "relative_intensity": 31, "raman_active": false, "kinetic_energy": "O 87%", "motion": "bends IrO₆ groups"}, {"frequency_cm-1": 337, "symmetry": "Bu (⊥ b)", "relative_intensity": 16, "raman_active": false, "kinetic_energy": "O 83%", "motion": "bends IrO₆ groups"}, {"frequency_cm-1": 350, "symmetry": "Au (∥ b)", "relative_intensity": 15, "raman_active": false, "kinetic_energy": "O 92%", "motion": "bends IrO₆ groups"}, {"frequency_cm-1": 369, "symmetry": "Au (∥ b)", "relative_intensity": 10, "raman_active": false, "kinetic_energy": "O 81%, Ir 15%", "motion": "bends IrO₆ groups"}, {"frequency_cm-1": 371, "symmetry": "Bu (⊥ b)", "relative_intensity": 47, "raman_active": false, "kinetic_energy": "O 83%", "motion": "bends IrO₆ groups"}, {"frequency_cm-1": 379, "symmetry": "Ag", "relative_intensity": null, "raman_active": true, "kinetic_energy": "O 99%", "motion": "bends IrO₆ groups"}, {"frequency_cm-1": 397, "symmetry": "Bu (⊥ b)", "relative_intensity": 86, "raman_active": false, "kinetic_energy": "O 88%", "motion": "bends IrO₆ groups"}, {"frequency_cm-1": 398, "symmetry": "Bg", "relative_intensity": null, "raman_active": true, "kinetic_energy": "O 95%", "motion": "bends IrO₆ groups"}, {"frequency_cm-1": 432, "symmetry": "Ag", "relative_intensity": null, "raman_active": true, "kinetic_energy": "O 99%", "motion": "bends IrO₆ groups"}, {"frequency_cm-1": 435, "symmetry": "Au (∥ b)", "relative_intensity": 17, "raman_active": false, "kinetic_energy": "O 95%", "motion": "bends IrO₆ groups"}, {"frequency_cm-1": 440, "symmetry": "Bg", "relative_intensity": null, "raman_active": true, "kinetic_energy": "O 96%", "motion": "bends IrO₆ groups"}, {"frequency_cm-1": 457, "symmetry": "Au (∥ b)", "relative_intensity": 88, "raman_active": false, "kinetic_energy": "O 93%", "motion": "bends IrO₆ groups"}, {"frequency_cm-1": 469, "symmetry": "Ag", "relative_intensity": null, "raman_active": true, "kinetic_energy": "O 98%", "motion": "bends IrO₆ groups"}, {"frequency_cm-1": 519, "symmetry": "Bu (⊥ b)", "relative_intensity": 10, "raman_active": false, "kinetic_energy": "O 94%", "motion": "bends IrO₆ groups"}, {"frequency_cm-1": 527, "symmetry": "Bg", "relative_intensity": null, "raman_active": true, "kinetic_energy": "O 99%", "motion": "bends IrO₆ groups"}, {"frequency_cm-1": 571, "symmetry": "Ag", "relative_intensity": null, "raman_active": true, "kinetic_energy": "O 100%", "motion": "stretches Ir–O antisymmetrically"}, {"frequency_cm-1": 581, "symmetry": "Au (∥ b)", "relative_intensity": 100, "raman_active": false, "kinetic_energy": "O 92%", "motion": "stretches Ir–O antisymmetrically"}, {"frequency_cm-1": 586, "symmetry": "Bu (⊥ b)", "relative_intensity": 76, "raman_active": false, "kinetic_energy": "O 95%", "motion": "stretches Ir–O antisymmetrically"}, {"frequency_cm-1": 597, "symmetry": "Ag", "relative_intensity": null, "raman_active": true, "kinetic_energy": "O 100%", "motion": "stretches Ir–O antisymmetrically"}, {"frequency_cm-1": 599, "symmetry": "Bu (⊥ b)", "relative_intensity": 88, "raman_active": false, "kinetic_energy": "O 91%", "motion": "stretches Ir–O antisymmetrically"}, {"frequency_cm-1": 611, "symmetry": "Bg", "relative_intensity": null, "raman_active": true, "kinetic_energy": "O 99%", "motion": "stretches Ir–O antisymmetrically"}, {"frequency_cm-1": 617, "symmetry": "Bg", "relative_intensity": null, "raman_active": true, "kinetic_energy": "O 100%", "motion": "stretches Ir–O antisymmetrically"}, {"frequency_cm-1": 618, "symmetry": "Au (∥ b)", "relative_intensity": 6, "raman_active": false, "kinetic_energy": "O 90%", "motion": "stretches Ir–O antisymmetrically"}, {"frequency_cm-1": 627, "symmetry": "Bu (⊥ b)", "relative_intensity": 49, "raman_active": false, "kinetic_energy": "O 88%", "motion": "stretches Ir–O antisymmetrically"}, {"frequency_cm-1": 678, "symmetry": "Au (∥ b)", "relative_intensity": 6, "raman_active": false, "kinetic_energy": "O 89%", "motion": "stretches Ir–O antisymmetrically"}, {"frequency_cm-1": 694, "symmetry": "Bg", "relative_intensity": null, "raman_active": true, "kinetic_energy": "O 100%", "motion": "stretches Ir–O symmetrically"}, {"frequency_cm-1": 719, "symmetry": "Ag", "relative_intensity": null, "raman_active": true, "kinetic_energy": "O 100%", "motion": "stretches Ir–O symmetrically"}]}, "ground_state": {"method": "r²SCAN", "program": "dft", "energy_above_hull_meV_per_atom": 38, "magnetic_order": "antiferromagnetic"}, "notes_on_the_results": {"notes": ["The second strongest line, at 457 cm⁻¹, is 88% as strong as the strongest, so a small error could make them change places.", "The Born charges, as means over directions and each element's atoms, are 4.00 for Y, 6.25 for Ir and −2.37 for O. A line's dipole needn't follow from the mean Born charges, since their principal values run from 3.23 to 4.78 for Y and from −4.32 to −1.09 for O.", "The remaining notes are on the crystal's structure and ground state.", "Without a U, the gap in r²SCAN of a compound with moments on an open d shell can be several times too narrow."]}, "run_times": {"this_property": ["r²SCAN finite-difference Γ-point phonons with their ground state (18 atoms, 168 k-points, spin-polarised): 30 min on 16 vCPUs (AMD EPYC).", "r²SCAN single point with Berry-phase polarisation, 28 runs (18 atoms, 245 k-points, spin-polarised): 1.9 to 3.7 min each on 16 vCPUs (AMD EPYC), summing to 74 min.", "HSE06 single point (18 atoms, 36 k-points, spin-polarised): 48 s on 16 vCPUs (AMD EPYC).", "HSE06 DFPT permittivity and Born charges with their ground state (18 atoms, 36 k-points, spin-polarised): 25 min on 32 vCPUs (AMD EPYC).", "Together these used 41 vCPU-hours."]}}